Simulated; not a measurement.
{"formula": "CrSnS3", "space_group": "R-3", "property": "lattice thermal conductivity", "of": {"temperature_K": 300}, "method": {"name": "the phonons' Boltzmann equation by relaxation times, with three-phonon and isotope scattering but none by spins, and wave-like tunnelling between branches, on forces from r²SCAN+rVV10", "program": "The DFT code and phono3py 4.13, with our own scripts for the force constants", "known_error": "In our tests near 300 K, some in PBEsol, crystals that were too anharmonic for this method or had imaginary modes came out at 0.3 to 4 times the measured value."}, "notes": ["The crystal is taken as perfectly ordered, and any mixing of its elements on one kind of site, as in a solid solution, would usually lower the conductivity, and greatly if their masses differ widely.", "The forces are those of the antiferromagnetic state that was calculated, at 0 K. Heat that the spins carry is left out, and so is their scattering of phonons. That scattering would lower the lattice's part, above all where the spins are disordered. In our test at 300 K, MnF₂, MnO and MnTe, and NiO and Fe₂O₃ with a U, came out at 0.7 to 1.4 times their measured conductivities, but Cr₂O₃ at 3.4 times.", "An element's sites are numbered in the order in which the structure lists them.", "Wavevectors q are in the reciprocal axes of the conventional cell.", "The values leave out spin–orbit coupling.", "The remaining notes are on the crystal's structure and ground state.", "Without a U, the gap in r²SCAN+rVV10 of a compound with moments on an open d shell can be several times too narrow.", "r²SCAN+rVV10 can choose the wrong magnetic order, or give one to a crystal that really has none."], "caution": "Some of these results are doubtful; see the notes after them.", "structure": {"cell": {"a": 6.187, "c": 37.921}, "sites": [["Cr", "6c", 0, 0, 0.0899], ["Cr", "6c", 0, 0, 0.424], ["Sn", "6c", 0, 0, 0.2319], ["Sn", "6c", 0, 0, 0.3219], ["S", "18f", 0, 0.3405, 0.7215], ["S", "18f", 0.0016, 0.6339, 0.7933]], "relaxed_in": "r²SCAN+rVV10", "starting_structure": "a guess, made by putting other elements into a structure that a learned potential had relaxed, and scaling its cell"}, "values": {"conductivity_W_per_m_K": null}, "ground_state": {"method": "r²SCAN+rVV10", "program": "dft", "energy_above_hull_meV_per_atom": 65, "magnetic_order": "antiferromagnetic", "kind_of_order_is_decided_in_this_method": false}, "notes_on_the_results": {"notes": ["The conductivity isn't settled, since the fitted force constants give imaginary phonons, among them one of 10i cm⁻¹ at q = (1/4, −1/12, 4/3) (in the Brillouin zone of R-3), moving the atoms mostly along c, with 62% of its kinetic energy on Sn (41% on Sn2 and 21% on Sn1), 27% on S (14% on S1 and 12% on S2) and 12% on Cr, which may be the fit's error or a real instability.", "With the imaginary modes simply left out, phono3py gives 0.74 W/(m K) at 300 K, as a mean over directions, with principal values from 0.34 to 0.93. That is by relaxation times and tunnelling, and without four-phonon scattering. It may be far off, and counts as no value. In our test in DFT, five real crystals with modes of up to 110i cm⁻¹ came out at 0.3 to 1.9 times their measured conductivities.", "Its harmonic spectrum, by frozen waves, leaves it unsettled whether any mode is imaginary.", "The remaining notes are on the crystal's structure and ground state.", "The crystal's relaxation began in space group R-3 with 10 atoms in the primitive cell, and didn't keep that symmetry.", "The magnetic order is undecided, since the lowest states are too close to rank with confidence.", "The pattern of the opposed spins is in doubt, since the order that was lowest in rougher runs seems to lack a change of structure by which the ground state gained."]}, "run_times": {"this_property": ["Drawing of randomly displaced supercells: 3 s on 4 vCPUs (AMD EPYC).", "r²SCAN+rVV10 single point, 40 runs (spin-polarised): from 48 s (120 atoms, 3 k-points) to 3.0 min (200 atoms, 4 k-points) on 16 vCPUs (AMD EPYC), summing to 79 min.", "PBEsol+U single point, 7 runs (40 atoms, spin-polarised): from 9 s (16 k-points) to 37 s (128 k-points) on 16 vCPUs (AMD EPYC), summing to 2.3 min.", "PBEsol+U search for the lowest filling of the orbitals (40 atoms, 16 k-points, spin-polarised, light settings): 14 s on 16 vCPUs (AMD EPYC).", "PBEsol+U relaxation, 2 runs (40 atoms, spin-polarised): 24 s (25 k-points, 9 steps) and 24 s (64 k-points, 2 steps) on 16 vCPUs (AMD EPYC).", "PBEsol+U single point with band energies, 3 runs (40 atoms, 64 k-points, spin-polarised): from 32 s (bands at 19 k-points) to 94 s (bands at 54 k-points) on 16 vCPUs (AMD EPYC), summing to 2.7 min.", "phono3py, harmonic phonons, after a fit of force constants to given forces (20 atoms, 441 q-points): 2.7 min on 16 vCPUs (AMD EPYC).", "phono3py, phonon Boltzmann transport by relaxation times with three-phonon scattering, after a fit of force constants to given forces (20 atoms, 441 q-points): 11 min on 16 vCPUs (AMD EPYC).", "Together these used 26 vCPU-hours."]}}